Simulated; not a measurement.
{"material": "amorphous CaSiO₃ on GaN", "family": "amorphous insulators on GaN and silicon carbide", "design": {"channel": "GaN", "host": "Si", "guest": "Ca", "share": 0.5, "nitrogen": 0}, "what": "one cell of amorphous CaSiO₃", "formula": "Ca23O69Si23", "method": "Quenched from the melt with the learned potential PET-MAD, which also gave the vibrations, and relaxed with its cell in r²SCAN (our DFT code). The gap with vibrations is from one snapshot, so its difference from the gap at rest is noisy. A gap is at Γ. It passes over one filled level for every 20 anions, and up to as many empty ones that are spread over fewer than ten atoms. The optical permittivity is from r²SCAN in VASP.", "check_against_measurements": {"summary": "Barriers for holes were compared with 18 photoemission values from three groups, mostly of simple oxides on GaN. A change of insulator within one group's values was 0.63 eV off, against 1.03 eV for predicting no change, but among the metal oxides alone it was hardly better than predicting no change. Barriers for electrons failed the same check (1.6 eV off, no better than no change), and oxynitrides, the interface's own dipole and the other properties are unchecked.", "properties": {"barrier for holes": {"bar": "missed, with an error in a change of 0.63 eV, where 0.5 was allowed and predicting no change gives 1.03", "least_change_taken_as_resolved": "0.65 eV"}}, "failed": {"barrier for electrons": "an error in a change of 1.63 eV, against a bar of 0.50 and 1.60 for predicting no change"}}, "known_limit": "Against 12 measured cases on GaN and SiC, ten of this method's conduction edges were within about 0.8 eV, as often high as low. MgO's was about 3 eV too low, and that of an oxide of Al and Ti 1.5 eV too high. So a change in the barrier for electrons between insulators was no better than predicting none.", "caveats": ["By our own rule, a cell is partly crystallised if its cations' strongest Bragg peak is over half a perfect crystal's. Glassy ones have 0.15 to 0.4 of it, and some lie between.", "The hybrid's gaps of these glasses can miss those of real films by about 2 eV either way. Silica's is 9.9 eV against a measured 8.9 (Afanas'ev and Stesmans, 2000), and MgO's barriers on GaN are 2.3 eV for holes and 0.1 for electrons, against a measured 1.2 and 2.8 (Supardan and colleagues, 2019)."], "quench_ps": 13.8, "partly_crystallised": false, "density_g_cm3": 2.659, "optical_permittivity_zz": 2.574, "gap_ev": {"r2scan": 4.456, "hse06": 5.462, "dielectric_dependent_pbe0": 7.48, "dielectric_dependent_pbe0_with_vibrations": 7.199}, "cations": {"Ca": {"anions_around": 5.957, "median_bond_angstrom": 2.388}, "Si": {"anions_around": 4.0, "median_bond_angstrom": 1.63}}, "largest_force_left_ev_angstrom": 0.038, "structure_from_learned_potential": {"lattice_angstrom": [[12.055, 0.0, 0.0], [0.0, 12.055, 0.0], [0.0, 0.0, 12.055]], "sites_fractional": [["Ca", 0.7239, 0.0067, 0.0701], ["O", 0.1625, 0.2699, 0.437], ["O", 0.1003, 0.555, 0.1303], ["O", 0.7998, 0.599, 0.052], ["O", 0.4891, 0.9133, 0.7664], ["O", 0.2082, 0.0738, 0.5307], ["Ca", 0.1868, 0.2173, 0.8437], ["Ca", 0.9806, 0.0065, 0.2661], ["O", 0.3004, 0.2485, 0.9905], ["Si", 0.6943, 0.6804, 0.0849], ["O", 0.1168, 0.3277, 0.1344], ["O", 0.0597, 0.6131, 0.3341], ["Si", 0.9557, 0.05, 0.9875], ["Si", 0.1809, 0.8809, 0.247], ["Si", 0.1759, 0.4426, 0.1586], ["O", 0.7417, 0.5396, 0.6579], ["O", 0.3455, 0.4381, 0.8749], ["Si", 0.1043, 0.4887, 0.3726], ["O", 0.9961, 0.9253, 0.97], ["O", 0.4617, 0.1314, 0.7938], ["Ca", 0.3626, 0.0427, 0.6464], ["Ca", 0.5523, 0.8419, 0.5541], ["O", 0.9054, 0.0824, 0.1091], ["O", 0.9554, 0.8193, 0.6107], ["Ca", 0.4731, 0.1629, 0.0184], ["Ca", 0.4924, 0.651, 0.2124], ["O", 0.1925, 0.2529, 0.6611], ["O", 0.7297, 0.0623, 0.483], ["O", 0.8161, 0.9108, 0.7612], ["O", 0.71, 0.0198, 0.2726], ["O", 0.8684, 0.9152, 0.3753], ["O", 0.5172, 0.0357, 0.5331], ["O", 0.176, 0.7517, 0.1968], ["O", 0.5742, 0.1667, 0.3668], ["Si", 0.0288, 0.2747, 0.406], ["Si", 0.3545, 0.372, 0.992], ["O", 0.4016, 0.6777, 0.4943], ["O", 0.677, 0.6755, 0.2161], ["O", 0.5749, 0.0074, 0.9456], ["Ca", 0.8093, 0.2251, 0.5917], ["Ca", 0.056, 0.3925, 0.6515], ["O", 0.9918, 0.1827, 0.3176], ["Si", 0.7306, 0.4416, 0.7483], ["O", 0.3585, 0.7927, 0.9085], ["O", 0.2644, 0.9364, 0.7741], ["O", 0.3121, 0.9094, 0.2705], ["Si", 0.7451, 0.9584, 0.3927], ["Ca", 0.53, 0.8199, 0.9698], ["O", 0.9577, 0.7285, 0.1799], ["O", 0.3671, 0.7477, 0.6934], ["Ca", 0.3736, 0.3499, 0.3701], ["Ca", 0.0302, 0.6559, 0.5414], ["Si", 0.9989, 0.6454, 0.8176], ["Si", 0.5486, 0.0329, 0.8163], ["O", 0.8303, 0.0622, 0.9183], ["Ca", 0.9129, 0.765, 0.0004], ["O", 0.605, 0.6297, 0.5122], ["O", 0.0505, 0.5784, 0.717], ["Si", 0.6063, 0.1263, 0.4954], ["Ca", 0.3662, 0.0625, 0.3931], ["Ca", 0.5421, 0.4906, 0.9079], ["O", 0.6666, 0.8546, 0.4146], ["Ca", 0.4776, 0.3155, 0.6562], ["O", 0.9631, 0.2837, 0.5197], ["O", 0.0418, 0.1429, 0.9463], ["O", 0.8311, 0.3574, 0.7268], ["O", 0.2127, 0.4614, 0.2906], ["O", 0.744, 0.4989, 0.8741], ["O", 0.5799, 0.64, 0.0241], ["O", 0.4622, 0.8211, 0.139], ["O", 0.0127, 0.3942, 0.3356], ["O", 0.7264, 0.8058, 0.0405], ["O", 0.3597, 0.0136, 0.0769], ["O", 0.1093, 0.8965, 0.3568], ["O", 0.1203, 0.4937, 0.5017], ["O", 0.8814, 0.1241, 0.7237], ["Si", 0.8014, 0.0408, 0.785], ["O", 0.3611, 0.8865, 0.5313], ["Si", 0.3205, 0.7623, 0.5631], ["Si", 0.4068, 0.9359, 0.174], ["Si", 0.2254, 0.2072, 0.5409], ["O", 0.6153, 0.1503, 0.1385], ["O", 0.0829, 0.3615, 0.8356], ["Si", 0.8527, 0.8036, 0.6913], ["Si", 0.7308, 0.6337, 0.5647], ["O", 0.6233, 0.2336, 0.5684], ["O", 0.9536, 0.5557, 0.913], ["O", 0.4825, 0.3613, 0.0262], ["O", 0.669, 0.0602, 0.7587], ["O", 0.1901, 0.7484, 0.5526], ["O", 0.2837, 0.4567, 0.0778], ["O", 0.4508, 0.4604, 0.5483], ["O", 0.3377, 0.1987, 0.2703], ["Ca", 0.1829, 0.8723, 0.9608], ["Ca", 0.924, 0.2722, 0.8642], ["O", 0.4949, 0.0042, 0.2538], ["O", 0.1378, 0.9668, 0.1532], ["Si", 0.3612, 0.8451, 0.7873], ["O", 0.8666, 0.382, 0.0178], ["Ca", 0.17, 0.5109, 0.8926], ["O", 0.8329, 0.6317, 0.4808], ["Ca", 0.2228, 0.1548, 0.142], ["Ca", 0.1078, 0.9163, 0.5406], ["Si", 0.0704, 0.6655, 0.2076], ["Ca", 0.814, 0.7332, 0.3272], ["O", 0.8871, 0.7178, 0.7933], ["O", 0.7369, 0.7549, 0.6343], ["O", 0.087, 0.7125, 0.8932], ["O", 0.6061, 0.3976, 0.7592], ["Ca", 0.9421, 0.2795, 0.1595], ["Si", 0.8421, 0.5019, 0.9678], ["O", 0.3593, 0.2226, 0.5234], ["Si", 0.5958, 0.0945, 0.2552], ["Si", 0.4825, 0.5669, 0.4776], ["O", 0.4744, 0.5327, 0.3484]]}, "structure_after_r2scan": {"lattice_angstrom": [[11.36, -0.262, -0.355], [-0.262, 11.636, -0.316], [-0.355, -0.316, 12.649]], "sites_fractional": [["Ca", 0.7207, 0.0081, 0.0605], ["O", 0.1675, 0.2671, 0.4302], ["O", 0.0627, 0.5646, 0.1529], ["O", 0.8253, 0.6116, 0.05], ["O", 0.4885, 0.9057, 0.7644], ["O", 0.1909, 0.0887, 0.5554], ["Ca", 0.2666, 0.2532, 0.8319], ["Ca", 0.9667, 0.9813, 0.2572], ["O", 0.3034, 0.2586, 0.0162], ["Si", 0.7083, 0.6836, 0.0836], ["O", 0.0856, 0.3312, 0.1438], ["O", 0.0142, 0.6068, 0.3514], ["Si", 0.9627, 0.0593, 0.9813], ["Si", 0.1913, 0.8751, 0.2407], ["Si", 0.1472, 0.4549, 0.1707], ["O", 0.6926, 0.5214, 0.6555], ["O", 0.366, 0.4407, 0.9173], ["Si", 0.0818, 0.4894, 0.3855], ["O", 0.9959, 0.9334, 0.9429], ["O", 0.4292, 0.1248, 0.7995], ["Ca", 0.3584, 0.0319, 0.6387], ["Ca", 0.5573, 0.8437, 0.5605], ["O", 0.9253, 0.0762, 0.1049], ["O", 0.9464, 0.8306, 0.6325], ["Ca", 0.4612, 0.1787, 0.1054], ["Ca", 0.4847, 0.6108, 0.1742], ["O", 0.2555, 0.295, 0.6455], ["O", 0.7478, 0.0661, 0.4898], ["O", 0.7946, 0.9168, 0.7731], ["O", 0.7417, 0.9968, 0.2876], ["O", 0.9008, 0.9111, 0.4096], ["O", 0.5372, 0.0367, 0.5638], ["O", 0.1767, 0.7372, 0.2595], ["O", 0.563, 0.1064, 0.3672], ["Si", 0.0201, 0.26, 0.411], ["Si", 0.3517, 0.3906, 0.0342], ["O", 0.366, 0.6735, 0.4502], ["O", 0.6814, 0.6689, 0.2051], ["O", 0.5621, 0.0053, 0.9482], ["Ca", 0.8182, 0.2308, 0.608], ["Ca", 0.0824, 0.4002, 0.6537], ["O", 0.9702, 0.1653, 0.3222], ["Si", 0.7243, 0.4394, 0.7532], ["O", 0.3626, 0.7339, 0.8507], ["O", 0.2574, 0.9119, 0.7604], ["O", 0.3347, 0.9039, 0.2405], ["Si", 0.7688, 0.9521, 0.4117], ["Ca", 0.5369, 0.7949, 0.9413], ["O", 0.9453, 0.755, 0.2174], ["O", 0.3671, 0.7528, 0.6416], ["Ca", 0.3582, 0.3475, 0.3525], ["Ca", 0.0171, 0.6596, 0.5655], ["Si", 0.0045, 0.6453, 0.8301], ["Si", 0.5311, 0.0378, 0.8275], ["O", 0.8275, 0.082, 0.9256], ["Ca", 0.9574, 0.7829, 0.0353], ["O", 0.5837, 0.636, 0.5072], ["O", 0.0676, 0.5932, 0.7293], ["Si", 0.6117, 0.1189, 0.4951], ["Ca", 0.3431, 0.0509, 0.3735], ["Ca", 0.5674, 0.4469, 0.9352], ["O", 0.6796, 0.8467, 0.4281], ["Ca", 0.483, 0.3331, 0.6186], ["O", 0.9783, 0.2656, 0.5293], ["O", 0.063, 0.1539, 0.9569], ["O", 0.8445, 0.3767, 0.7334], ["O", 0.1876, 0.4715, 0.3006], ["O", 0.7419, 0.515, 0.8694], ["O", 0.5928, 0.6269, 0.0133], ["O", 0.4426, 0.7954, 0.091], ["O", 0.9866, 0.3816, 0.3527], ["O", 0.7378, 0.8138, 0.0469], ["O", 0.3381, 0.0004, 0.0548], ["O", 0.1495, 0.956, 0.3376], ["O", 0.1148, 0.5023, 0.5077], ["O", 0.8837, 0.1329, 0.7404], ["Si", 0.7928, 0.0547, 0.7975], ["O", 0.3609, 0.8963, 0.4947], ["Si", 0.3038, 0.7722, 0.5199], ["Si", 0.409, 0.9199, 0.1339], ["Si", 0.2402, 0.2171, 0.5356], ["O", 0.6711, 0.1704, 0.1818], ["O", 0.1312, 0.3778, 0.8228], ["Si", 0.8457, 0.8074, 0.7111], ["Si", 0.7095, 0.6234, 0.5753], ["O", 0.6331, 0.2492, 0.5372], ["O", 0.9654, 0.539, 0.9054], ["O", 0.4825, 0.396, 0.092], ["O", 0.6545, 0.0833, 0.7782], ["O", 0.1642, 0.7705, 0.5186], ["O", 0.2668, 0.4755, 0.1044], ["O", 0.4216, 0.4605, 0.51], ["O", 0.3419, 0.1884, 0.2405], ["Ca", 0.1922, 0.8979, 0.933], ["Ca", 0.9653, 0.2977, 0.8717], ["O", 0.532, 0.9956, 0.181], ["O", 0.12, 0.9047, 0.1322], ["Si", 0.3588, 0.8214, 0.7569], ["O", 0.8489, 0.3811, 0.0102], ["Ca", 0.229, 0.5609, 0.8626], ["O", 0.8194, 0.6146, 0.5036], ["Ca", 0.1849, 0.1577, 0.1212], ["Ca", 0.0673, 0.9356, 0.52], ["Si", 0.0483, 0.6701, 0.2432], ["Ca", 0.8009, 0.7088, 0.3486], ["O", 0.8881, 0.7169, 0.801], ["O", 0.7225, 0.7457, 0.6501], ["O", 0.0994, 0.7166, 0.9118], ["O", 0.6029, 0.3679, 0.77], ["Ca", 0.8964, 0.2699, 0.1743], ["Si", 0.8466, 0.5062, 0.9646], ["O", 0.3724, 0.2074, 0.493], ["Si", 0.6282, 0.0745, 0.2593], ["Si", 0.46, 0.5707, 0.4481], ["O", 0.4712, 0.5282, 0.3265]]}, "run_times": ["r²SCAN and HSE06 on the channel's crystal in our DFT code (4 atoms): 11 s on 16 vCPUs (Intel Xeon).", "melt, quench and vibrations of the glass with PET-MAD, 6 runs (115 atoms): 2,171 to 2,565 s each on 4 vCPUs (AMD EPYC).", "r²SCAN relaxation of the glass in our DFT code, 6 runs (115 atoms): 167 to 772 s each on 16 vCPUs (AMD EPYC, Intel Xeon).", "levels of the glass in our DFT code, once with HSE06 and twice with dielectric-dependent PBE0, 6 runs (115 atoms): 275 to 864 s each on 16 vCPUs (AMD EPYC, Intel Xeon).", "melt and quench of the insulator on the channel with PET-MAD, 10 runs (297 atoms): 1,211 to 1,948 s each on 16 vCPUs (AMD EPYC).", "r²SCAN relaxation of the stack in our DFT code, 10 runs (387 atoms): 378 to 1,116 s each on 16 vCPUs (AMD EPYC, Intel Xeon)."]}